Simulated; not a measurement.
{"formula": "SrAu2SiTe4", "space_group": "I222", "property": "orbital make-up of the electronic states", "method": {"name": "r²SCAN+rVV10, with Löwdin's projections of the states", "program": "our DFT code", "known_error": "In our tests on 61 crystals, our DFT code and VASP agreed within 0.05 eV on a centre and 1 point on a share nine times in ten, but another choice of orbitals often changes a share by 10 to 60% of itself, and typically moves a centre by 0.1 eV, or by 0.3 for an early metal's d and 0.7 for a metal's p."}, "notes": ["Our DFT code projects the states on free atoms' orbitals, made orthogonal by Löwdin's method, and our own script averages over energy, so counts and shares are approximate.", "A shell's centre is the mean energy of the middle 80% of its filled states, over all its element's atoms, and its marks are the means around their 10% and 90% points. Its count includes its share of the bonds, so a formally empty shell has one too.", "Energies are from the valence-band top, and states are counted down to −12 eV, or −17 for Si 3p, Te 5s and Te 5p. A shell may have gaps between its marks, so its centre is a mean and needn't be a level. Weight in a distant band can pull a mark far out, and the centre too.", "The shares of the highest filled and the lowest empty state are means over any states that are degenerate with them. Those within 0.3 eV can differ, since a flatter band nearby can outweigh that state.", "The rest of the states lies in shells that aren't named, such as most elements' outer s, or in no orbital, as between the atoms. At the lowest empty state it is so large that the named shells are a poor description. Most metals' empty p shells aren't projected on, so their neighbours' counts and shares take in part of that weight.", "The empty d shell of Sr is projected on for the shares, and not for the counts.", "The d shell of Sr is wide enough to take in part of the neighbours' states, so its weight in the filled states can be too high.", "These states are calculated without spin–orbit coupling, which would split Au 5d and Te 5p, and could mix or swap the make-up of the band edges.", "The remaining notes are on the crystal's structure and ground state.", "The ground state's two gaps alone don't show whether spin–orbit coupling has inverted the bands.", "Without spin–orbit coupling, a narrow gap in r²SCAN+rVV10 of a compound of Sb, Te, Hg or Tl can be too wide as well as too narrow."], "values": {"filled_shells": {"Au 5d": {"electrons_per_atom": 9.7, "centre_eV": -3.9, "lower_mark_eV": -5.2, "upper_mark_eV": -2.3}, "Si 3p": {"electrons_per_atom": 2.5, "centre_eV": null, "lower_mark_eV": null, "upper_mark_eV": -2.5}, "Te 5s": {"electrons_per_atom": 1.8, "centre_eV": -11.69, "lower_mark_eV": -13.0, "upper_mark_eV": -6.6}, "Te 5p": {"electrons_per_atom": 4.5, "centre_eV": -3.21, "lower_mark_eV": -6.0, "upper_mark_eV": -1.4}}, "shares_within_0.3_eV_of_the_valence_band_top_percent": {"Te 5p": 42, "Au 5d": 20, "Te 5s": 2, "Si 3p": 2, "Sr 4d": 1, "the rest": 32}, "shares_within_0.3_eV_of_the_conduction_band_bottom_percent": {"Te 5p": 39, "Sr 4d": 15, "Au 5d": 5, "Si 3p": 2, "the rest": 39}, "shares_of_the_highest_filled_state_percent": {"Te 5p": 37, "Au 5d": 19, "Te 5s": 3, "Si 3p": 1, "the rest": 39}, "shares_of_the_lowest_empty_state_percent": {"Te 5p": 38, "Sr 4d": 17, "Au 5d": 5, "the rest": 40}}, "structure": {"cell": {"a": 7.181, "b": 8.289, "c": 8.372}, "sites": [["Sr", "2a", 0, 0, 0], ["Au", "4h", 0.5, 0.3236, 0], ["Si", "2d", 0, 0.5, 0], ["Te", "8k", 0.2019, 0.3261, 0.1796]], "relaxed_in": "r²SCAN+rVV10", "starting_structure": "a calculated one from the Alexandria database"}, "ground_state": {"method": "r²SCAN+rVV10", "program": "our DFT code", "energy_above_hull_meV_per_atom": 60, "magnetic_order": "none"}, "notes_on_the_results": {"notes": ["Part of Si 3p lies far down, among the s bands, which pull its lower mark down to −11.9 eV, and can pull its centre too, which comes out at −5.67 eV, so neither is given as a value."]}, "run_times": {"this_property": ["Our DFT code, r²SCAN+rVV10 single point with density of states, 2 runs (8 atoms, 6×6×6 k-mesh, 10×10×10 k-mesh for the density of states): 39 to 40 s each on 16 vCPUs (AMD EPYC).", "Of these, the runs added for the analysis of the shells (methods run: r²SCAN+rVV10) used 11 vCPU-minutes.", "Of these, the runs added for the analysis of the band edges (methods run: r²SCAN+rVV10) used 10 vCPU-minutes.", "A calculation may also rest on runs that weren't added for it."]}}